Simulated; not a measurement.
{"series": "A molecule parts over two of the surface's atoms (the etchant: HX; the proton's relay: none; the surface: bare IrO₂(110); the earlier steps: 1 × HX on one O; the atoms to which its halves are drawn: Ir and OH)", "what_changes": "the halogen X", "about": "These values are gathered from the members' own records, and the series may have further members that aren't given here. A pair of members is compared in the methods that have both. The methods disagree on it if two put it in opposite orders, each by more than any stated margin, and it's otherwise too close to tell if one is within that margin. Signs are counted likewise. A percentage is null where the mean size is within the margin. Agreement between methods doesn't show that they're right.", "quantities": [{"quantity": "the largest rise on the whole way from the reactants to the products, any desorption included, in eV", "methods_and_checks": ["Plane-wave PAW DFT on slabs in the DFT code, with no zero-point terms. A learned potential proposed the structures, r²SCAN+rVV10 converged them, and any other method is a single point on those. This sort of step hasn't been checked against measurements. Where 17 saddles from the same search were set against experiments, mostly for small molecules on silicon and metals, r²SCAN+rVV10's energy from the gas was off by 0.38 eV on average (70% of their mean size), and too low in 16. In a related check of 14 measured bonds of H, O, Cl and I atoms to metals, r²SCAN+rVV10 overbound by a mean 12% (28% in the four with a halogen), where RPBE erred by 5%. RPBE has no dispersion term, so can put a state that dispersion binds, as it does a large adsorbed molecule, far too high. The methods' agreement is therefore also counted without it."], "members": [{"member": "F", "note": "Its own record lists a doubt. In r²SCAN+rVV10 its surface after the step lies 1.05 eV above the lowest product found, so a better way to the gas may need up to that much less.", "r²SCAN+rVV10": 2.71, "rev-vdW-DF2": 2.31, "RPBE": 1.53}, {"member": "Cl", "note": "No saddle was found. Its own record lists a doubt. In r²SCAN+rVV10 its surface after the step lies 1.11 eV above the lowest product found, so a better way to the gas may need up to that much less.", "r²SCAN+rVV10": 2.72, "rev-vdW-DF2": 2.28, "RPBE": 1.53}, {"member": "Br", "note": "No saddle was found. Its own record lists a doubt. In r²SCAN+rVV10 its surface after the step lies 1.01 eV above the lowest product found, so a better way to the gas may need up to that much less.", "r²SCAN+rVV10": 2.66, "rev-vdW-DF2": 2.22, "RPBE": 1.49}], "agreement": {"margin": 0.03, "all methods but RPBE": {"on_each_member's_sign": {"agree": 3, "disagree": 0}, "on_each_pair's_order": {"agree": 2, "disagree": 0, "too_close_to_tell": 1}}, "all methods": {"on_each_member's_sign": {"agree": 3, "disagree": 0}, "on_each_pair's_order": {"agree": 2, "disagree": 0, "too_close_to_tell": 1}}, "rev-vdW-DF2 against r²SCAN+rVV10": {"on_each_member's_sign": {"agree": 3, "disagree": 0}, "on_each_pair's_order": {"agree": 2, "disagree": 0, "too_close_to_tell": 1}, "mean_difference": -0.427, "mean_absolute_difference_as_percent_of_the_mean_size": 15.8, "mean_absolute_difference_in_changes_between_members_as_percent_of_their_mean_size": 66.7}, "RPBE against r²SCAN+rVV10": {"on_each_member's_sign": {"agree": 3, "disagree": 0}, "on_each_pair's_order": {"agree": 2, "disagree": 0, "too_close_to_tell": 1}, "mean_difference": -1.18, "mean_absolute_difference_as_percent_of_the_mean_size": 43.8, "mean_absolute_difference_in_changes_between_members_as_percent_of_their_mean_size": 33.3}}}, {"quantity": "the reaction energy, in eV", "methods_and_checks": ["Plane-wave PAW DFT on slabs in the DFT code, with no zero-point terms. A learned potential proposed the structures, r²SCAN+rVV10 converged them, and any other method is a single point on those. This sort of step hasn't been checked against measurements. Where 17 saddles from the same search were set against experiments, mostly for small molecules on silicon and metals, r²SCAN+rVV10's energy from the gas was off by 0.38 eV on average (70% of their mean size), and too low in 16. In a related check of 14 measured bonds of H, O, Cl and I atoms to metals, r²SCAN+rVV10 overbound by a mean 12% (28% in the four with a halogen), where RPBE erred by 5%. RPBE has no dispersion term, so can put a state that dispersion binds, as it does a large adsorbed molecule, far too high. The methods' agreement is therefore also counted without it."], "members": [{"member": "F", "note": "Its own record lists a doubt. It's to the lowest product found. The path's own is +1.49 eV in r²SCAN+rVV10.", "r²SCAN+rVV10": 0.45, "rev-vdW-DF2": 0.52, "RPBE": 0.34}, {"member": "Cl", "note": "Its own record lists a doubt. It's to the lowest product found. The path's own is +0.87 eV in r²SCAN+rVV10. The lowest product also has Ir85–Cl109 and Ir87–Cl109 formed, and Ir83–Cl109 parted, which its energy includes.", "r²SCAN+rVV10": -0.24, "rev-vdW-DF2": -0.22, "RPBE": -0.15}, {"member": "Br", "note": "Its own record lists a doubt. It's to the lowest product found. The path's own is +0.61 eV in r²SCAN+rVV10.", "r²SCAN+rVV10": -0.4, "rev-vdW-DF2": -0.38, "RPBE": -0.26}], "agreement": {"margin": 0.03, "all methods but RPBE": {"on_each_member's_sign": {"agree": 3, "disagree": 0}, "on_each_pair's_order": {"agree": 3, "disagree": 0}}, "all methods": {"on_each_member's_sign": {"agree": 3, "disagree": 0}, "on_each_pair's_order": {"agree": 3, "disagree": 0}}, "rev-vdW-DF2 against r²SCAN+rVV10": {"on_each_member's_sign": {"agree": 3, "disagree": 0}, "on_each_pair's_order": {"agree": 3, "disagree": 0}, "mean_difference": 0.0367, "mean_absolute_difference_as_percent_of_the_mean_size": 10.1, "mean_absolute_difference_in_changes_between_members_as_percent_of_their_mean_size": 5.9}, "RPBE against r²SCAN+rVV10": {"on_each_member's_sign": {"agree": 3, "disagree": 0}, "on_each_pair's_order": {"agree": 3, "disagree": 0}, "mean_difference": 0.04, "mean_absolute_difference_as_percent_of_the_mean_size": 31.2, "mean_absolute_difference_in_changes_between_members_as_percent_of_their_mean_size": 29.4}}}]}